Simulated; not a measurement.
{"fragment": "CH3C(O)O", "formula": "C2H3O2", "face": "Ir(111)", "about": "Part of a network of reactions for the thermal atomic layer deposition of Ir on itself. The slab was cut from the crystal at rev-vdW-DF2's lattice (a = 3.859 Å), and is 11.1 Å thick, with its lowest 67% of atoms held. In rev-vdW-DF2's tests of this slab with Cl, CO and an adatom, a finer k-mesh than the energies' moved an energy of adsorption by up to 0.02 eV (1.0%), a wider cell (where the site was the same) by 0.05 eV (2.3%), and more held layers by 0.06 eV (2.9%), where the percentages are of those energies' mean size.", "method": "Plane-wave PAW DFT. rev-vdW-DF2 made the structures and vibrations, from starts that learned potentials proposed, and r²SCAN+rVV10, optB88-vdW and RPBE are single points on those structures. optB88-vdW is close kin to rev-vdW-DF2, so their agreement shows little, and RPBE has no dispersion, so it binds large fragments too weakly. A star marks what is adsorbed. Each fragment is alone in its cell on a clean face, where a film that grows is crowded and rough. Energies are electronic, with no zero-point energy unless they say so. The slab is Ir96, with its lowest 64 atoms held, in a cell of 1.03 nm² by 30 Å, with a dipole correction. Its k-mesh is 2×2 shifted for structures and 3×3 shifted for energies, which are extrapolated from a Gaussian smearing of 0.2 eV. Each energy had a search for lower electronic states. rev-vdW-DF2's also tested for a magnet, and the other methods have spin only where it found one. Free molecules and solids were relaxed in rev-vdW-DF2 too, in cells and meshes of their own, and each method has one cutoff for them and the slab. Atoms count as bonded within 1.22 times the sum of their covalent radii plus 0.1 Å, and hollows of different stacking aren't told apart. Wavenumbers are with the slab held still, so by the reduced mass the stretch of a bond to one of its atoms is too low, by up to about half where that atom is much the lighter.", "search": "The learned potential PET-MAD relaxed 56 starts, which were made by docking it at random sites. It then tried 32 changes to the lowest. Another learned potential relaxed 96 more starts. DFT relaxed 2 of the proposed structures.", "known_errors": ["Against 9 binding energies of H, O and small molecules on Ru, Rh and Ir, derived from measurements, the mean absolute error was 0.33 eV (29% of the mean size) in rev-vdW-DF2, 0.49 (43%) in r²SCAN+rVV10, 0.33 (29%) in optB88-vdW and 0.29 (25%) in RPBE. In rev-vdW-DF2, all of them were too strong. RPBE's error is mostly that of NH₃ and two alkanes, which it binds too weakly or not at all. In rev-vdW-DF2, 7 differences between them of over 0.2 eV (0.61 on average) were 25% off, and 100% had the right sign. So rev-vdW-DF2 missed our pass mark (0.2 eV and 25%, with differences under 50% off and 85% right in sign). Trends between faces are barely tested. No measured case had a halogen, a precursor or a large ligand, or was on Mo or a compound.", "A random 75 early fragments were searched again, about three times as hard and from another seed. In rev-vdW-DF2 that found a state over 0.1 eV lower (3% of a mean formation energy) in 6 of them, by at most 0.8 eV. The larger ones among them had had about 50 to 65 starts on PET-MAD, where later ones have 112."], "formation_energy_eV": {"reaction": "2 CH4(g) + 2 H2O(g) → CH3C(O)O* + 4.5 H2(g)", "rev-vdW-DF2": 1.37, "r²SCAN+rVV10": 1.43, "optB88-vdW": 1.25, "RPBE": 2.5, "range": "1.25 eV, 76% of their mean size (0.18 eV without RPBE)", "signs": "agree"}, "in_rev-vdW-DF2": {"bonded": "O to 1 Ir (×2)", "bonds_to_the_slab_Å": {"O6–Ir(s)": [2.09], "O7–Ir(s)": [2.09]}, "own_bonds_Å": {"C1–H2": 1.1, "C1–H3": 1.09, "C1–H4": 1.1, "C1–C5": 1.5, "C5–O6": 1.27, "C5–O7": 1.27}, "bader_charge_e": -0.46, "bader_charges_e": {"C1": 0.03, "H2": 0.05, "H3": 0.05, "H4": 0.05, "C5": 1.52, "O6": -1.07, "O7": -1.07}, "work_function_eV": {"clean": 5.75, "with_it": 4.95}, "d_band_centre_of_the_bonded_atoms_when_clean_eV": -2.13, "largest_move_of_a_slab_atom_Å": 0.06, "wavenumbers_cm-1": "55 68 116 141 165 241 288 550 582 661 933 1008 1019 1339 1367 1402 1428 1469 2963 3035 3075", "poses_and_their_eV_above_it_on_the_structures_mesh": [["O to 1 Ir (×2)", 0.0], ["O to 1 Ir (×2)", 0.02]], "structure_Å": "C1 0.00 0.00 4.22; H2 0.87 -0.54 4.61; H3 -0.93 -0.42 4.61; H4 0.08 1.05 4.53; C5 0.00 -0.05 2.72; O6 -1.14 -0.06 2.14; O7 1.14 -0.06 2.14; Ir(s) -1.38 -0.04 0.06; Ir(s) 1.36 -0.04 0.06"}, "run_times": ["a search for a fragment's poses with the learned potential PET-MAD (103 atoms): 243 s on 16 vCPUs (AMD EPYC).", "relaxations with a learned potential, and not DFT (103 atoms): 10 s on one shared H100.", "rev-vdW-DF2 relaxation of a slab, 3 runs (96 to 103 atoms): 58 to 606 s each on 16 vCPUs (AMD EPYC).", "rev-vdW-DF2 single point on a slab, with a search for lower electronic states, 3 runs (96 to 103 atoms): 37 to 456 s each on 16 vCPUs (AMD EPYC).", "r²SCAN+rVV10 single point on a slab, with a search for lower electronic states, 2 runs (96 to 103 atoms): 234 to 276 s each on 16 vCPUs (AMD EPYC).", "optB88-vdW single point on a slab, with a search for lower electronic states, 2 runs (96 to 103 atoms): 70 s each on 16 vCPUs (AMD EPYC).", "RPBE single point on a slab, with a search for lower electronic states, 2 runs (96 to 103 atoms): 52 to 55 s each on 16 vCPUs (AMD EPYC).", "rev-vdW-DF2 force constants of an adsorbate by finite differences in the DFT code, 2 runs (103 atoms): 456 to 943 s each on 16 vCPUs (AMD EPYC)."]}